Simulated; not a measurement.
{"film": "amorphous In–Ga–Zn oxide (In:Ga:Zn = 1:2:1)", "defect": "an oxygen vacancy", "method": "Plane-wave PAW DFT in VASP 6.6.1, with the potentials In_d, Ga_d_GW, Zn, O and H, at 450 eV, in a periodic amorphous cell of about 72 metal atoms, made self-consistent at the one k-point (¼, ¼, ¼). Each run begins with a rough one in PBEsol, which in a charged cell gives a BRMIX warning, as it starts from neutral atoms. Every run is a single point at a structure that r²SCAN relaxed in our DFT code, in a cell that a learned potential had quenched. A defect's structure is a minimum from a search about one site. It needn't be the lowest there, nor its charge the stable one. The cell has one defect for about 100 O, and a uniform background cancels any charge. Its O are matched to the perfect film's by the least movement, which also names any vacant site, and a distance from the defect is from the nearest of that site and its H. r²SCAN and LAK are meta-GGAs, and HSE06 is a screened hybrid. A shift is a core electron's binding energy, as XPS sees it, less its element's mean in the perfect cell. An initial-state shift has no hole, and is that of the depth of r²SCAN's 1s level, for the metals too. A shift with the hole comes from the cost in total energy of taking an electron from one atom's O 1s, In 3d, Ga 2p or Zn 2p shell and out of the cell, while the valence electrons relax, without spin, and the atoms and the other core electrons are held. That cost less the 1s level's depth is set against its mean over eight O, or two atoms of that metal, drawn at random from the perfect cell, and the difference is added to the initial-state shift. A defect's cell is aligned with the perfect one on the levels of the half of the atoms that lie furthest from the defect. The atoms described are any hydroxyl's O, the nearest metal to any H on metal and, where electrons are trapped, the nearby metal or pair of metals whose spheres gain most s electrons in r²SCAN. Beside an H, those must also match the metals that hold the electrons in our DFT code. If that leaves no O or no metal, the most changed one is added, which is that within 4 Å whose 1s level the defect moves most, up or down. In, Ga and Zn count as bonded to O within 2.65, 2.35 and 2.5 Å, and to H within 2.45, 2.2 and 2.25, and H to O within 1.3.", "film's_making": "The film is modelled by 8 cubic, periodic and stoichiometric cells of 171 atoms, with no surface and no hydrogen of their own. A learned potential cooled each from a melt, at 10 K/ps from 1,900 to 700 K, at no pressure. r²SCAN relaxed the cells to zero pressure, though a cube keeps a shear stress of about 1 GPa, and aged them: it put a vacancy (neutral, and +2) or a proton at each O, or a hydride beside each metal atom, relaxed, undid that and relaxed again, and kept any form that was over 0.04 eV lower with no O–O or metal–metal bond. A wider search can still find lower ones. A sputtered or ALD film isn't made so, and its structure may differ.", "known_errors": "An initial-state shift can have the wrong sign beside a defect: in our first 450 or so defects, r²SCAN's hole added 0.4 to 1.0 eV at a hydroxyl, and took 0.3 to 1.0 eV from a metal with trapped electrons, 0.2 ± 0.1 from a hydride's metal and 0.1 ± 0.2 from an O beside a vacancy. Beside a charged defect that was alone, with no free carriers, the shifts would be roughly 0.2 eV higher for each positive charge and lower for each negative one, which can be 100% of them, and that isn't added. The few drawn atoms leave the zero of the shifts with a hole unsure by about 0.04 eV, or 8% of a shift of 0.5 eV. In five defects' cells, a cutoff of 600 eV or four k-points moved r²SCAN's shifts by at most 0.01 eV, or 2% of their mean size. Between gases, such shifts were within about 5% of those of PySCF with all electrons, though each metal had only two or three gases. No larger cell was tried, and no second code has repeated a film.", "lab_check": "Against hydroxyls' measured O 1s shifts in eight crystalline hydroxides and oxyhydroxides, r²SCAN's were 14% (0.16 eV) off on average, mostly too small, which passes our bar of 25%. LAK's and HSE06's were 12% off. In amorphous InGaZnO₄, ZnGa₂O₄ and ZnAl₂O₄, seven separations of O 1s from a metal's line, less the same in that metal's own oxide, were 92% (0.23 eV) off in r²SCAN, which misses that bar, though the sources themselves scatter by 0.1 to 0.3 eV. The shifts of metal–metal bonds in GaSe and InSe had the right sign and were 33% too small, but are too few for a test. No shift at a vacancy or a hydride was checked.", "series": "XPS shifts: oxygen vacancies in amorphous In–Ga–Zn oxide (In:Ga:Zn = 1:2:1)", "cell": {"name": "cell 2, site 124", "atoms_with_no_defect": "In18 Ga36 Zn18 O99", "side_Å": 12.88, "film's_density_g/cm³": 5.66}, "charge": "0", "metals_about_the_vacant_site_in_the_perfect_film": "Ga2Zn", "atoms_within_4_Å_of_the_defect_or_described_below,_by_their_numbers_in_this_cell,_xyz_in_Å": "the vacant site: 0.00 0.00 0.00; Zn 64: 1.13 -0.41 -1.05; Ga 19: -1.37 -0.84 -0.12; Ga 47: 0.48 1.46 0.59; O 85: -0.91 2.52 0.01; O 167: -1.72 -1.65 1.53; O 97: 0.76 -2.64 0.71; O 120: 2.76 -0.82 0.06; O 123: -2.85 0.36 -0.23; O 84: 1.45 1.19 -2.31; Ga 43: 0.01 -2.01 2.36; O 91: 1.05 -1.88 -2.23; O 138: 2.15 2.27 0.16; O 105: -1.90 -2.15 -1.34; O 93: 0.85 2.19 2.26; O 157: -0.15 -0.39 3.24; Ga 50: -2.58 2.03 0.57; Ga 48: 2.60 -2.35 1.08; O 99: -2.28 1.84 2.40; Ga 46: 2.77 2.24 -1.56; In 2: -0.69 -2.37 -3.08; O 83: -1.20 2.76 -2.59", "atoms": [{"line": "O 1s of atom 83", "is": "the most changed O within 4 Å", "neighbours_(and_how_many_O_each_metal_has)": "Ga at 1.96 Å (5 O), In at 2.07 Å (5 O), In at 2.12 Å (6 O)", "from_the_defect_Å": 3.97, "in_the_perfect_film": "Ga at 1.89 Å (5 O), In at 2.10 Å (5 O), In at 2.18 Å (6 O)", "moved_from_there_Å": 0.35, "initial-state_shift_in_r²SCAN_eV": -0.7, "of_which_the_change_from_the_perfect_film_eV": -0.33, "shift_with_the_hole_eV": {"r²SCAN": -0.84, "LAK": -0.84, "HSE06": -0.86}}, {"line": "Ga 2p of atom 19", "is": "a metal with a share of the trapped electrons", "neighbours": "O at 1.86, 1.87 and 1.91 Å; nearest metal Zn at 2.70 Å", "from_the_defect_Å": 1.61, "in_the_perfect_film": "O at 1.84, 1.84, 1.85 and 1.89 Å; nearest metal Ga at 3.09 Å", "moved_from_there_Å": 0.23, "s_electrons_gained_in_r²SCAN": 0.06, "initial-state_shift_in_r²SCAN_eV": 0.63, "of_which_the_change_from_the_perfect_film_eV": 0.33, "shift_with_the_hole_eV": {"r²SCAN": 0.04, "LAK": 0.05, "HSE06": 0.08}}, {"line": "Ga 2p of atom 47", "is": "a metal with a share of the trapped electrons", "neighbours": "O at 1.84, 1.86 and 1.91 Å; nearest metal Zn at 2.57 Å", "from_the_defect_Å": 1.65, "in_the_perfect_film": "O at 1.83, 1.83, 1.84 and 1.89 Å; nearest metal Ga at 2.83 Å", "moved_from_there_Å": 0.25, "s_electrons_gained_in_r²SCAN": 0.05, "initial-state_shift_in_r²SCAN_eV": 0.51, "of_which_the_change_from_the_perfect_film_eV": 0.45, "shift_with_the_hole_eV": {"r²SCAN": -0.07, "LAK": -0.08, "HSE06": -0.04}}], "other_atoms_within_4_Å": {"columns": "the atom (and its neighbours), its distance from the defect in Å, its initial-state shift in r²SCAN, and the change in that from the perfect film, in eV", "rows": ["Zn 64 (3 O, was 4 O) 1.59 1.02 1.19", "O 85 (Ga3) 2.68 -0.19 0.03", "O 167 (InGa2) 2.83 0.18 -0.01", "O 97 (Ga3) 2.84 0.28 0.02", "O 120 (Ga2Zn) 2.88 0.18 0.04", "O 123 (Ga3) 2.88 0.69 -0.13", "O 84 (InGaZn) 2.98 -0.14 -0.13", "Ga 43 (5 O) 3.10 0.16 -0.02", "O 91 (InZn2) 3.10 -0.22 0.00", "O 138 (Ga3) 3.13 0.03 -0.19", "O 105 (In2Ga) 3.16 0.02 -0.16", "O 93 (Ga3) 3.26 -0.24 0.00", "O 157 (InGa2) 3.27 -0.15 0.02", "Ga 50 (4 O) 3.33 0.14 -0.12", "Ga 48 (4 O) 3.67 0.06 -0.09", "O 99 (InGa2) 3.79 0.20 -0.04", "Ga 46 (4 O) 3.89 -0.16 -0.10", "In 2 (5 O, was 4 O) 3.95 0.24 -0.04"]}, "initial-state_shifts_in_r²SCAN_of_the_cell's_98_O": {"mean_change_from_the_perfect_film_of_the_13_within_4_Å_eV": -0.07, "greatest_eV": {"here": 0.75, "at_the_same_sites_in_the_perfect_film": 0.82}, "number_over_+0.8_eV": {"here": 0, "at_the_same_sites_in_the_perfect_film": 1}}, "mean_seconds_for_one_hole_on_16_vCPUs,_with_the_last_two_starting_from_r²SCAN's_orbitals": {"the start in PBEsol": 325, "r²SCAN": 442, "LAK": 457, "HSE06": 2837}, "run_times": ["r²SCAN ground state, with core levels and field gradients, in VASP, 2 runs (170 to 171 atoms): 745 to 886 s each on 16 vCPUs (AMD EPYC).", "single points with a core hole in r²SCAN, then LAK, then HSE06, in VASP, 3 runs (170 atoms): 3,995 to 4,099 s each on 16 vCPUs (AMD EPYC, Intel Xeon).", "LAK ground state, with core levels and field gradients, in VASP (170 atoms): 613 s on 16 vCPUs (AMD EPYC).", "HSE06 ground state, with core levels and field gradients, in VASP (170 atoms): 3,264 s on 16 vCPUs (AMD EPYC)."]}